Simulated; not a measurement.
{"formula": "NbC", "space_group": "Fm-3m", "property": "sound speeds, the Debye temperature, and rough estimates of the thermal conductivity", "method": {"name": "Christoffel's equation for sound, starting from the crystal as relaxed in rVV10", "program": "VASP 6.6.1", "run_in": "rVV10", "by_quantity": ["Debye temperature, longitudinal speed of sound, transverse speed of sound: rVV10, from the elastic constants"], "in_general": "The elastic constants, from strained cells in the ground state's own method, give the speeds and the Debye temperature. Cahill's model gives the conductivity of a glass, and Slack's formula a rough one for the crystal, with no scattering calculated and the anharmonicity guessed from Poisson's ratio. In our test on 51 measured crystals, with r²SCAN's elastic constants, Slack's was typically off by a factor of 2.6, either way. The ground state's own program gives the stresses. Our own scripts fit the elastic constants to them, and apply the published formulas."}, "values": {"longitudinal_sound_speed_of_a_polycrystal_in_km/s": 8.5, "shear_sound_speed_of_a_polycrystal_in_km/s": 5.07, "Debye_mean_of_the_sound_speeds_in_km/s": 5.58, "highest_sound_speed_in_any_direction_in_km/s": 9.1, "lowest_sound_speed_in_any_direction_in_km/s": 4.63, "acoustic_impedance_of_a_polycrystal_in_MRayl": 64.2, "Debye_temperature_from_the_elastic_constants_in_K": 736, "least_lattice_thermal_conductivity_at_300_K_by_Cahill's_model_in_W/(m_K)": 1.47, "lattice_thermal_conductivity_at_300_K_by_Slack's_formula_in_W/(m_K)": null}, "structure": {"cell": {"a": 4.518}, "sites": [["Nb", "4a", 0, 0, 0], ["C", "4b", 0.5, 0.5, 0.5]], "relaxed_in": "rVV10", "starting_structure": "a measured one from the Crystallography Open Database"}, "notes_on_the_results": {"notes": ["Sound, from the elastic constants by VASP's rVV10: in a polycrystal 8.50 km/s lengthwise and 5.07 in shear, from a bulk modulus of 287 GPa, a shear modulus of 194 GPa and a density of 7.56 g/cm³. Its acoustic impedance is 64.2 MRayl.", "The three waves' speeds in km/s are 9.10, 4.63 and 4.63 along a. Over all directions they range from 4.63 to 9.10.", "Debye temperature: 736 K, from a mean speed of 5.58 km/s, which is over the single crystal's directions and weights the slowest waves most.", "Cahill's model gives 1.47 W/(m K) at 300 K for the conductivity that its lattice would have as a glass, which is roughly the least that it could have.", "In rVV10 it is a metal, whose electrons carry and scatter heat, so Slack's estimate is left out."]}, "run_times": {"this_calculation": ["The learned potential PET-OMat, finite-difference Hessian to precondition DFT's relaxation, 2 runs (2 atoms): 1 s each on 4 vCPUs (AMD EPYC).", "VASP, rVV10 relaxation in a fixed cell for the elastic constants, 2 runs (2 atoms, 26×26×26 k-mesh, 1 step): 1.9 min each on 16 vCPUs (AMD EPYC).", "Together these used 61 vCPU-minutes."]}}